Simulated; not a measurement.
{"material": "amorphous In₇₅Zn₂₅ oxide", "nominal_atomic_percent": {"In": 31.58, "O": 57.89, "Zn": 10.53}, "how_its_cells_were_made": "The learned potential PET-MAD-S 1.6 cooled 6 melts of about 101 atoms (starting temperature 3200 to 3600 K) at 70 to 78 K/ps, with its pressure corrected to DFT's, to 45% of their starting temperature, and then to 300 K in a few ps. VASP, in r²SCAN+rVV10 without spin, then relaxed each glass's atoms and volume at 0 K. Springs kept the hot anions from pairing. So fast a quench leaves more disorder than a real glass has, and the composition may really crystallise or unmix.", "cells": 6, "density": {"method": "The volume that VASP's r²SCAN+rVV10 gave after the learned potential's quench.", "known_error": "It was 4% from the measured density (root mean square) in 45 oxide glasses and dense films.", "g_per_cm3": 6.61}, "thermal_conductivity": {"method": "Calculated by the harmonic theory of Allen and Feldman, in r²SCAN+rVV10 without spin, by our plane-wave PAW DFT code. That relaxed each cell's atoms again at its volume, to 0.003 eV/Å, and found its force constants by perturbation theory, at 500 eV and Γ. They were interpolated to 4×4×4 wavevectors, with the long-ranged forces of the Born charges. A mode's diffusivity sums its couplings to the others by the heat flux, and we gave that sum's delta function a Gaussian's standard deviation of 0.93 to 0.97 meV, which is four spacings of the lower half of the modes. The modes have Bose–Einstein statistics, and the structure is frozen at every temperature. Anharmonicity, the long free paths of sound waves, any electrons' heat and a film's interfaces are left out.", "known_error": "It usually reads low, and it failed its check on films. For about 55 bulk oxide glasses at room temperature, it gave a median 0.8 of the measured value, and 0.65 to 1.1 for eight in ten. About a quarter of those were measured as diffusivities, which we multiplied by our own heat capacities. For 19 oxide and nitride films the median was 0.8 too, but that range was 0.5 to 1.6, and it predicted the changes between one laboratory's films no better than assuming none. In–Zn and In–Ga–Zn oxides read 0.45 to 0.75, and no oxide of Hf or Zr could be checked. Other temperatures are nearly unchecked, and the cold values can be much lower still, as Si₃N₄'s was at 100 K.", "numerical_tests": "In tests on three to fourteen oxide cells each, other k-points, a higher cutoff or HSE06 moved the value at 300 K by under 2%. Twice the atoms moved Al₂O₃'s by 2%, and SiO₂'s by −1 ± 8%. VASP's force constants, with our own sum, agreed within 3% in two cells.", "at_300_k_w_per_m_k": 0.803, "its_standard_error_over_the_cells": 0.01, "by_cell_at_300_k_w_per_m_k": {"1": 0.836, "2": 0.801, "3": 0.833, "4": 0.804, "5": 0.754, "6": 0.79}, "thermal_diffusivity_at_300_k_mm2_per_s": 0.318, "by_temperature_w_per_m_k": {"100 K": 0.462, "150 K": 0.602, "200 K": 0.696, "250 K": 0.76, "300 K": 0.803, "400 K": 0.854, "500 K": 0.881, "600 K": 0.897}}, "minimum_thermal_conductivity": {"method": "Cahill and Pohl's formula, for comparison, with the speeds of sound from Voigt's averages of VASP's r²SCAN+rVV10 elastic constants. For those a learned potential proposed how the ions follow a strain.", "known_error": "For about 75 oxides and nitrides, the value at 300 K was a median 1.0 times the measured one, and 0.7 to 1.6 for eight in ten. Such cells' Young's moduli average about a fifth under the measured ones, so the speeds are probably a tenth low.", "longitudinal_and_transverse_speeds_km_per_s": [4.94, 2.45], "at_300_k_w_per_m_k": 0.88, "at_high_temperature_w_per_m_k": 0.98}, "thermodynamics": {"method": "Our harmonic sums over the same r²SCAN+rVV10 modes of our DFT code, at constant volume.", "known_error": "They weren't checked against measurements. They leave out anharmonicity, expansion, the glass transition and the configurational entropy.", "heat_capacity_j_per_g_k": {"100 K": 0.178, "150 K": 0.255, "200 K": 0.312, "250 K": 0.353, "300 K": 0.382, "400 K": 0.417, "500 K": 0.436, "600 K": 0.447}, "vibrational_entropy_at_300_k_j_per_k_and_mole_of_atoms": 22.9, "zero_point_energy_mev_per_atom": 58.8}, "vibrations": {"method": "Our sums over the same harmonic r²SCAN+rVV10 modes and Allen–Feldman diffusivities of our DFT code, with the cells pooled. A participation ratio is 1 where all atoms share a mode's energy equally.", "known_error": "They weren't checked against measurements. In four cells of various glasses, VASP's wavenumbers agreed within about 5 cm⁻¹ (root mean square). So small a cell describes the lowest band poorly, and overstates a localised mode's participation ratio.", "columns": ["per cent of the modes", "their mean diffusivity in mm²/s", "per cent of the conductivity at 300 K", "their mean participation ratio at Γ", "per cent of the infrared intensity at Γ, by the Born charges of every cell"], "by_wavenumber_per_cm": {"0 to 50": [2.0, 0.814, 6.4, 0.2, 0.3], "50 to 100": [10.5, 0.452, 18.3, 0.29, 1.4], "100 to 150": [13.4, 0.408, 20.7, 0.32, 2.6], "150 to 200": [9.8, 0.384, 13.9, 0.36, 4.0], "200 to 250": [8.7, 0.265, 8.3, 0.35, 5.7], "250 to 300": [6.8, 0.178, 4.1, 0.3, 9.1], "300 to 350": [6.7, 0.223, 4.8, 0.25, 14.8], "350 to 400": [6.8, 0.263, 5.4, 0.27, 18.5], "400 to 450": [7.1, 0.271, 5.4, 0.28, 17.1], "450 to 500": [6.9, 0.26, 4.7, 0.27, 9.7], "500 to 550": [6.7, 0.226, 3.6, 0.26, 7.1], "550 to 600": [6.3, 0.204, 2.8, 0.2, 5.0], "600 to 650": [5.1, 0.141, 1.4, 0.15, 2.6], "650 to 700": [2.4, 0.048, 0.2, 0.06, 1.4], "700 to 750": [0.7, 0.013, 0.0, 0.02, 0.7], "750 to 800": [0.1, 0.004, 0.0, 0.01, 0.1]}}, "dielectric_response": {"method": "Perturbation theory in r²SCAN+rVV10 by our DFT code, on a shifted 2×2×2 mesh, with the ions' part from the harmonic modes at Γ. One soft mode can dominate that part in a cell, so these are medians over every cell.", "known_error": "These weren't themselves checked against measurements. In 356 oxide cells both constants were a median 2% above those of a method in VASP, whose static constant erred by about 25% against measured oxides. That one was 1.6 to 1.8 times too high for five of nine films with much La or Zr, and only 0.4 to 0.6 of the four highest measured constants, those of Nb₂O₅, SrTa₂O₆, LaLuO₃ and a bismuth borate.", "electronic_dielectric_constant": 4.54, "static_dielectric_constant": 15.8, "mean_born_charges_e": {"In": 3.22, "O": -2.15, "Zn": 2.12}}, "run_times": ["r²SCAN+rVV10 relaxation, perturbation theory with a field and Allen–Feldman sums in our DFT code, 6 runs (100 to 102 atoms): 661 to 882 s each on 16 vCPUs (AMD EPYC)."]}